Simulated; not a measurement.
{"formula": "Rb2NaGaCl6", "space_group": "P-3m1", "property": "effective masses", "method": {"name": "r²SCAN+rVV10 without spin–orbit coupling or phonons, as the bare bands' conductivity masses, averaged over each edge's carriers at 300 K", "program": "The DFT code and BoltzTraP2 26.3.1", "known_error": "In our tests against HSE06 with spin–orbit coupling, r²SCAN's mean masses were 8% off for the electrons of 12 semiconductors and 13% off for the holes of nine, which were mostly too light."}, "notes": ["A carrier's mass is the harmonic mean over directions.", "The distance to the next band is the least at one k-point, among the states within 0.1 eV of the edge.", "The remaining notes are on the crystal's structure and ground state.", "The gap of a halide in r²SCAN+rVV10 is typically 25 to 35% too narrow, by our tests."], "caution": "The crystal's structure or ground state is in some doubt; see the notes after the results.", "structure": {"cell": {"a": 6.975, "c": 6.443}, "sites": [["Rb", "2d", "1/3", "2/3", 0.2921], ["Na", "1a", 0, 0, 0], ["Ga", "1b", 0, 0, 0.5], ["Cl", "6i", 0.1614, 0.8386, 0.713]], "relaxed_in": "r²SCAN+rVV10", "starting_structure": "a calculated one from the Alexandria database"}, "values": {"electron_mass_mₑ": 0.69, "electron_masses_by_direction_mₑ": {"in the ab plane": 0.54, "along c": 1.5}, "electron_density_of_states_mass_mₑ": 0.72, "effective_density_of_conduction_states_at_300_K_per_cm3": 1.5e+19, "conduction_bottom_at": "Γ", "distance_to_the_next_conduction_band_eV": 2.41, "hole_mass_mₑ": 2.6, "hole_masses_by_direction_mₑ": {"in the ab plane": 1.9, "along c": 9.5}, "hole_density_of_states_mass_mₑ": 2.8, "effective_density_of_valence_states_at_300_K_per_cm3": 1.2e+20, "valence_top_at": "Γ", "distance_to_the_next_valence_band_eV": 0.04}, "ground_state": {"method": "r²SCAN+rVV10", "program": "dft", "energy_above_hull_meV_per_atom": 32, "magnetic_order": "none"}, "notes_on_the_results": {"notes": ["The remaining notes are on the crystal's structure and ground state.", "Another structure of this formula, one from the Materials Project in space group Fm-3m, lies 17 meV per atom below the crystal."]}, "run_times": {"this_property": ["r²SCAN+rVV10 single point with band energies (10 atoms, 48 k-points, bands at 27 k-points): 12 s on 4 vCPUs (Intel Xeon).", "r²SCAN+rVV10 single point with band energies, 4 runs (10 atoms, 48 k-points): from 4 s (bands at 155 k-points) to 22 s (bands at 320 k-points) on 16 vCPUs, summing to 62 s.", "BoltzTraP2, band interpolation and Boltzmann transport (10 atoms, 6 bands, 420 irreducible k-points): 4 s on 4 vCPUs (AMD EPYC).", "Together these used 18 vCPU-minutes."]}}